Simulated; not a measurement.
{"case": "Pd in place of Co at the interface of CoSi₂(001) on Si(001), sevenfold", "method": "The results below are calculated by density functional theory, and not measured. Each follows the name of its functional. The learned potential PET-MAD relaxed 127 starting structures. From its lowest and displacements of the best, r²SCAN in our DFT code (PAW, 500 eV, Gaussian smearing of 0.1 eV) relaxed 15 to 0.02 eV/Å on a shifted 3×3 k-mesh, and gave the listed sites' values on 6×6. The slab has a dipole correction. Its two ends are held, at the distance that PET-MAD's relaxation or else the clean cell gave, unless r²SCAN's stress across it was over 0.3 GPa and so reset that. HSE06, also in our DFT code, ran on the whole cell at r²SCAN's structures. Its value is its difference from r²SCAN on 4×4, added to r²SCAN's. Taking that on 3×3 instead moves the energies and shifts that are given by up to 0.05 eV. For 2 of HSE06's sites our DFT code warned that a state with a gap or unpaired electrons might lie lower, which wasn't pursued. Band edges are the bulk crystal's in the same functional, placed in the cell by the potential at its atoms. For the lower density, only each region's lowest site, and any undistorted rival of a distorted one, were relaxed again by r²SCAN in a wider cell, with spin where they had it and values on 3×3. The meshes leave a change of under about 0.03 eV between the densities unresolved. A site has spin only where a moment is given. Nothing has spin–orbit coupling.", "check_against_measurements": "This method failed its check against measurements: r²SCAN missed 14 segregation and partition energies at silicides and germanides by 0.46 eV (root mean square), against 0.28 eV for guessing zero, though nearly all of those rest on one study each and about half weren't at equilibrium. Its shifts at the lowest site missed 22 measured changes in the effective barrier, mostly at unknown densities of dopant, by 0.26 eV, against 0.29 eV for guessing no change, and had the right sign for only 11 of the 15 that were 0.1 eV or more. No measurement tested the segregation energy from the semiconductor's interior, which site is lowest, the barriers themselves, or any value in HSE06 or at the lower density.", "numerical_checks": "In 24 cases at contacts, r²SCAN single points in VASP came within 0.08 eV of our DFT code's for one segregation energy each and any shift, and a finer k-mesh moved those by up to 0.04 eV. A longer search found no lower site for that energy but for a form of Se in Si that only a dense sheet can take. A slab thinner by a fifth moved four dopants' energies at one contact by up to 0.07 eV from the semiconductor's interior and 0.13 eV from the metal's.", "limits": "This is one ordered interface at 0 K, with one dopant atom in each cell. It has no steps, dislocations, vacancies, clusters or second phases, which can dominate a real sample, and nothing tests whether so much of the dopant would dissolve.", "interface": "Calculated figures here are r²SCAN's, unless another method is named. CoSi₂ (fluorite type, space group Fm-3m, with a = 5.32 Å before straining) is laid with its (001) face on Si(001), and its [1 0 0] direction along the semiconductor's [1 0 0]. The semiconductor has r²SCAN's own lattice, and the contact is strained to fit it, by +2.4% both along that direction and across it. That leaves it under a mean tension of 3.8 GPa, which a relaxed film lacks. That stress lowers a dopant's energy inside the contact by about 0.12 eV for each 5 Å³ that it adds, and does the opposite for one that shrinks the crystal. The Si ends in a plane of 4 Si, with 2 bonds between those atoms. The next plane has 4 Co, and the one over it 8 Si. The bonds from the semiconductor to the contact, up to 1.2 times the sum of the covalent radii, are 12 Si–Co of 2.31 to 2.33 Å and 4 Si–Si of 2.48 Å. Each Co atom at the interface has seven Si neighbours. The slab has 30 Å of the semiconductor under 14 Å of the contact. The contact's far face is held on the strained crystal's sites, and is bare. Hydrogen closes every bond of the semiconductor's far face. The learned potential PET-MAD searched over where each crystal ends and how the two lie, with single atoms of Co and Si added or removed, and r²SCAN relaxed 10 of its lowest structures. This one was picked for its whole plane of sevenfold Co, and lay about 0.1 J/m² over the lowest. Short anneals with that potential then found no lower arrangement of the same atoms. The search may have missed a lower structure, and kept only abrupt ones, so any mixing or further reaction of the two crystals is left out. The structure wasn't compared with a measured one.", "definitions": "The segregation energy is that of the cell with Pd on the lowest site found at the interface, less that with it on the lowest found in one side's interior, both in place of Co. It is negative where the dopant prefers the interface, which reaches from about 3.8 Å under the boundary to 3.8 Å over it. The boundary is the height at which Si, below, meets CoSi₂. The energies in sites count from that lowest site at the interface. Every cell is neutral and has one dopant, so in an interior too the dopants form a sheet. Its carriers can pass to the other side, 1 to 2 nm away, so that reference isn't a bulk crystal's at a set Fermi level. The shift is the doped cell's barrier for electrons less the clean cell's, from the electrostatic potential at the deep atoms of each side, so that it includes any band bending in the first 1 to 2 nm. The barrier for holes changes by as much the other way. A barrier lies between the Fermi level and a band edge of bulk Si, and is negative where the Fermi level is in that band. Pd was also tried in place of Si or as an interstitial, with DFT only where the potential put that near the lowest. Sites that replace different atoms are compared at the chemical potentials that the crystals Si and CoSi₂ set.", "warnings": ["In r²SCAN the fit leaves CoSi₂ under a mean tension of 3.8 GPa, which can move a misfitting dopant's energy there by tenths of an eV from a relaxed film's."], "dopant_density_in_1e14_per_cm2": 1.69, "segregation_energy_eV": {"from the interior of CoSi₂": {"r2SCAN": -0.65, "HSE06": -0.7}}, "electron_barrier_shift_eV": {"r2SCAN": -0.05, "HSE06": -0.06}, "lowest_site_at_the_interface": {"relaxed_in": "r2SCAN", "place": "the first atomic layer of CoSi₂", "sort": "in place of Co", "height_over_the_boundary_A": 0.5, "neighbours": "7 Si at 2.44 to 2.52 Å", "replaces_atom": 101}, "barriers_eV": {"r2SCAN": {"clean": {"for electrons": 0.49, "for holes": 0.28}, "doped": {"for electrons": 0.44, "for holes": 0.33}}, "HSE06": {"clean": {"for electrons": 0.68, "for holes": 0.47}, "doped": {"for electrons": 0.62, "for holes": 0.53}}}, "at_a_lower_density_in_r2SCAN": {"dopant_density_in_1e14_per_cm2": 0.84, "segregation_energy_eV": {"from the interior of CoSi₂": -0.6}, "electron_barrier_shift_eV": -0.03, "neighbours_at_the_interface": "7 Si at 2.45 to 2.53 Å"}, "over_all_sorts_of_site_in_r2SCAN": {"lowest_sort": {"at the interface": "in place of Co", "inside Si": "as an interstitial", "inside CoSi₂": "in place of Co"}, "segregation_energy_eV": {"from the interior of Si": -2.26, "from the interior of CoSi₂": -0.65}, "electron_barrier_shift_eV": -0.05}, "sites": [{"relaxed_in": "r2SCAN", "place": "the interior of Si", "sort": "as an interstitial", "height_over_the_boundary_A": -12.8, "neighbours": "7 Si at 2.41 to 2.63 Å", "counts_as_the_interface": false, "energy_eV": {"r2SCAN": 2.26}}, {"relaxed_in": "r2SCAN", "place": "the interior of Si", "sort": "as an interstitial", "height_over_the_boundary_A": -12.7, "neighbours": "10 Si at 2.44 to 2.79 Å", "counts_as_the_interface": false, "energy_eV": {"r2SCAN": 2.26}}, {"relaxed_in": "r2SCAN", "place": "the first atomic layer of CoSi₂", "sort": "in place of Co", "height_over_the_boundary_A": 0.5, "neighbours": "7 Si at 2.44 to 2.52 Å", "replaces_atom": 101, "counts_as_the_interface": true, "energy_eV": {"r2SCAN": 0.0, "HSE06": 0.0}, "electron_barrier_shift_eV": {"r2SCAN": -0.05, "HSE06": -0.06}}, {"relaxed_in": "r2SCAN", "place": "the third atomic layer of CoSi₂", "sort": "in place of Co", "height_over_the_boundary_A": 2.9, "neighbours": "8 Si at 2.43 to 2.52 Å", "replaces_atom": 111, "counts_as_the_interface": true, "energy_eV": {"r2SCAN": 0.47}, "electron_barrier_shift_eV": {"r2SCAN": 0.0}}, {"relaxed_in": "r2SCAN", "place": "the third atomic layer of CoSi₂", "sort": "in place of Co", "height_over_the_boundary_A": 3.1, "neighbours": "8 Si at 2.46 to 2.51 Å", "replaces_atom": 104, "counts_as_the_interface": true, "energy_eV": {"r2SCAN": 0.5}, "electron_barrier_shift_eV": {"r2SCAN": 0.02}}, {"relaxed_in": "r2SCAN", "place": "the interior of CoSi₂", "sort": "in place of Co", "height_over_the_boundary_A": 8.3, "neighbours": "8 Si at 2.46 Å", "replaces_atom": 131, "counts_as_the_interface": false, "energy_eV": {"r2SCAN": 0.65, "HSE06": 0.7}}], "change_in_an_electrons_potential_energy": {"about": "In r²SCAN, with the dopant on that lowest site: the median over the other atoms in slices of 4 Å, against the deep atoms of Si.", "height_over_the_boundary_A": [-30, -26, -22, -18, -14, -10, -6, -2, 2, 6, 10, 14], "eV": [0.0, 0.0, 0.0, 0.0, 0.0, 0.0, 0.0, -0.01, -0.04, 0.04, 0.05, 0.05]}, "structures": {"about": "Cartesian positions in Å, both relaxed in r²SCAN. The doped one has the lowest site at the interface, and began from PET-MAD's relaxed structure. Atoms count from 1.", "cell": [[7.6993, 0.0, 0.0], [0.0, 7.6993, 0.0], [0.0, 0.0, 59.48]], "boundary_z": 38.18, "held_atoms": [1, 2, 9, 10, 17, 18, 25, 26, 33, 34, 35, 36, 37, 38, 39, 40, 146, 147, 148, 154, 155, 156, 162, 163, 164, 170, 171, 172], "clean": ["Si 1.599 5.771 7.873", "Si 1.946 7.696 9.159", "Si 3.868 3.846 10.517", "Si 3.832 5.771 11.877", "Si 5.757 1.921 13.237", "Si 5.760 3.846 14.598", "Si 7.685 7.695 15.959", "Si 7.686 1.921 17.321", "Si 1.598 1.921 7.873", "Si 1.947 3.846 9.159", "Si 3.867 7.696 10.517", "Si 3.832 1.921 11.877", "Si 5.757 5.771 13.238", "Si 5.760 7.696 14.598", "Si 7.686 3.845 15.959", "Si 7.686 5.770 17.320", "Si 5.449 5.771 7.873", "Si 5.796 7.695 9.159", "Si 0.018 3.846 10.518", "Si 7.681 5.771 11.877", "Si 1.907 1.921 13.237", "Si 1.911 3.846 14.598", "Si 3.836 7.695 15.959", "Si 3.837 1.921 17.321", "Si 5.449 1.921 7.873", "Si 5.797 3.846 9.158", "Si 0.018 7.695 10.518", "Si 7.681 1.921 11.877", "Si 1.907 5.771 13.238", "Si 1.911 7.696 14.598", "Si 3.836 3.845 15.959", "Si 3.837 5.770 17.320", "H 0.125 5.770 7.671", "H 2.165 5.771 6.500", "H 2.165 1.922 6.500", "H 0.125 1.922 7.671", "H 3.975 5.770 7.671", "H 6.015 5.771 6.500", "H 3.975 1.921 7.671", "H 6.015 1.921 6.500", "Si 1.912 5.770 18.681", "Si 1.913 7.694 20.043", "Si 3.838 3.846 21.404", "Si 3.840 5.770 22.767", "Si 5.765 1.920 24.123", "Si 5.766 3.842 25.487", "Si 7.691 7.698 26.848", "Si 7.692 1.920 28.217", "Si 1.918 5.770 29.559", "Si 1.920 7.683 30.931", "Si 3.845 3.857 32.292", "Si 1.912 1.920 18.682", "Si 1.913 3.846 20.042", "Si 3.838 7.694 21.404", "Si 3.840 1.920 22.763", "Si 5.765 5.770 24.129", "Si 5.766 7.697 25.487", "Si 7.691 3.841 26.848", "Si 7.692 5.770 28.201", "Si 1.918 1.920 29.581", "Si 1.920 3.857 30.931", "Si 3.845 7.683 32.292", "Si 5.762 5.770 18.681", "Si 5.763 7.694 20.043", "Si 7.688 3.846 21.404", "Si 7.689 5.770 22.767", "Si 1.915 1.920 24.123", "Si 1.916 3.842 25.487", "Si 3.841 7.699 26.848", "Si 3.843 1.920 28.217", "Si 5.768 5.770 29.559", "Si 5.769 7.682 30.931", "Si 7.694 3.857 32.292", "Si 5.762 1.921 18.682", "Si 5.763 3.846 20.043", "Si 7.688 7.694 21.404", "Si 7.689 1.920 22.763", "Si 1.915 5.770 24.128", "Si 1.916 7.697 25.487", "Si 3.842 3.841 26.848", "Si 3.843 5.770 28.201", "Si 5.768 1.920 29.581", "Si 5.769 3.857 30.931", "Si 7.694 7.683 32.292", "Si 3.846 5.770 33.680", "Si 5.771 1.920 34.978", "Si 5.773 3.821 36.381", "Si 7.698 0.709 37.637", "Si 3.846 1.920 33.625", "Si 5.771 5.770 35.058", "Si 5.773 0.019 36.381", "Si 7.698 3.131 37.637", "Si 7.696 5.770 33.680", "Si 1.921 1.920 34.978", "Si 1.923 3.821 36.381", "Si 3.848 0.709 37.637", "Si 7.696 1.920 33.625", "Si 1.921 5.770 35.058", "Si 1.923 0.019 36.381", "Si 3.848 3.131 37.637", "Co 5.773 3.785 38.724", "Si 7.698 3.821 40.020", "Si 5.776 5.769 39.961", "Co 3.849 1.920 41.366", "Si 5.774 1.919 42.620", "Si 3.850 3.871 42.597", "Co 1.926 7.679 43.889", "Co 5.773 0.054 38.724", "Si 7.698 0.018 40.020", "Si 5.774 1.920 40.096", "Co 3.851 5.769 41.255", "Si 5.775 5.769 42.556", "Si 3.850 7.667 42.597", "Co 1.926 3.858 43.888", "Co 1.924 3.786 38.724", "Si 3.849 3.821 40.020", "Si 1.926 5.769 39.961", "Co 7.699 1.919 41.366", "Si 1.925 1.919 42.620", "Si 7.700 3.871 42.597", "Co 5.775 7.679 43.889", "Co 1.924 0.054 38.724", "Si 3.849 0.018 40.020", "Si 1.925 1.920 40.096", "Co 7.700 5.769 41.256", "Si 1.926 5.769 42.556", "Si 7.700 7.667 42.597", "Co 5.775 3.858 43.888", "Si 3.850 -0.003 45.192", "Si 1.925 1.919 45.200", "Co 7.700 5.769 46.493", "Si 3.850 3.841 45.192", "Si 1.925 5.769 45.202", "Co 7.700 1.919 46.500", "Si 7.700 -0.003 45.192", "Si 5.775 1.919 45.200", "Co 3.850 5.769 46.493", "Si 7.700 3.841 45.192", "Si 5.775 5.769 45.202", "Co 3.850 1.919 46.500", "Si 1.925 5.768 47.794", "Si 7.699 7.688 47.800", "Co 5.775 3.844 49.102", "Si 7.699 3.842 50.396", "Si 5.774 5.768 50.394", "Co 3.849 1.918 51.686", "Si 5.774 1.919 52.980", "Si 3.849 3.843 52.980", "Si 1.925 1.919 47.794", "Si 7.699 3.849 47.800", "Co 5.775 7.693 49.102", "Si 7.699 7.694 50.396", "Si 5.774 1.919 50.393", "Co 3.849 5.768 51.686", "Si 5.774 5.768 52.980", "Si 3.849 7.693 52.980", "Si 5.775 5.768 47.794", "Si 3.850 7.688 47.800", "Co 1.925 3.844 49.102", "Si 3.850 3.842 50.396", "Si 1.924 5.768 50.394", "Co 0.000 1.918 51.686", "Si 1.924 1.919 52.980", "Si 0.000 3.843 52.980", "Si 5.775 1.919 47.795", "Si 3.850 3.849 47.800", "Co 1.925 7.693 49.102", "Si 3.850 7.694 50.396", "Si 1.924 1.919 50.393", "Co 0.000 5.768 51.686", "Si 1.924 5.768 52.980", "Si 0.000 7.693 52.980"], "doped": ["Si 1.599 5.771 7.750", "Si 1.946 7.696 9.036", "Si 3.868 3.843 10.397", "Si 3.832 5.766 11.758", "Si 5.757 1.914 13.121", "Si 5.760 3.838 14.483", "Si 7.685 7.685 15.846", "Si 7.685 1.910 17.210", "Si 1.598 1.921 7.751", "Si 1.947 3.846 9.036", "Si 3.867 7.692 10.397", "Si 3.832 1.917 11.758", "Si 5.756 5.764 13.121", "Si 5.760 7.688 14.484", "Si 7.685 3.835 15.846", "Si 7.685 5.759 17.209", "Si 5.449 5.771 7.750", "Si 5.796 7.695 9.036", "Si 0.018 3.843 10.397", "Si 7.681 5.766 11.759", "Si 1.907 1.914 13.120", "Si 1.910 3.838 14.483", "Si 3.835 7.685 15.846", "Si 3.836 1.910 17.210", "Si 5.449 1.921 7.750", "Si 5.797 3.846 9.035", "Si 0.017 7.692 10.397", "Si 7.681 1.917 11.758", "Si 1.907 5.764 13.121", "Si 1.910 7.688 14.483", "Si 3.835 3.835 15.846", "Si 3.836 5.759 17.209", "H 0.125 5.770 7.548", "H 2.165 5.771 6.377", "H 2.165 1.922 6.377", "H 0.125 1.922 7.548", "H 3.975 5.770 7.548", "H 6.015 5.771 6.377", "H 3.975 1.921 7.548", "H 6.015 1.921 6.377", "Si 1.911 5.756 18.571", "Si 1.912 7.680 19.935", "Si 3.837 3.829 21.299", "Si 3.837 5.752 22.663", "Si 5.762 1.898 24.021", "Si 5.763 3.820 25.385", "Si 7.688 7.674 26.752", "Si 7.689 1.897 28.121", "Si 1.914 5.735 29.463", "Si 1.916 7.650 30.828", "Si 3.841 3.825 32.212", "Si 1.911 1.907 18.573", "Si 1.912 3.831 19.935", "Si 3.837 7.677 21.297", "Si 3.837 1.901 22.659", "Si 5.762 5.749 24.027", "Si 5.763 7.675 25.389", "Si 7.688 3.816 26.747", "Si 7.688 5.741 28.105", "Si 1.915 1.894 29.487", "Si 1.915 3.826 30.846", "Si 3.838 7.651 32.190", "Si 5.761 5.756 18.571", "Si 5.761 7.680 19.935", "Si 7.686 3.829 21.299", "Si 7.687 5.752 22.663", "Si 1.913 1.899 24.022", "Si 1.913 3.821 25.386", "Si 3.838 7.674 26.753", "Si 3.839 1.897 28.121", "Si 5.764 5.740 29.467", "Si 5.765 7.657 30.833", "Si 7.690 3.825 32.212", "Si 5.761 1.907 18.573", "Si 5.761 3.831 19.935", "Si 7.686 7.676 21.298", "Si 7.687 1.901 22.659", "Si 1.913 5.750 24.027", "Si 1.913 7.676 25.389", "Si 3.839 3.816 26.748", "Si 3.840 5.741 28.105", "Si 5.764 1.897 29.487", "Si 5.765 3.829 30.846", "Si 7.693 7.651 32.190", "Si 3.843 5.748 33.591", "Si 5.766 1.831 34.876", "Si 5.767 3.750 36.221", "Si 7.690 0.697 37.599", "Si 3.833 1.876 33.537", "Si 5.766 5.742 34.973", "Si 5.768 -0.030 36.345", "Si 7.733 3.104 37.504", "Si 7.689 5.749 33.591", "Si 1.916 1.878 34.905", "Si 1.917 3.817 36.267", "Si 3.846 0.697 37.599", "Si 7.698 1.876 33.537", "Si 1.916 5.772 34.966", "Si 1.918 -0.007 36.341", "Si 3.800 3.103 37.503", "Pd 5.764 3.941 38.688", "Si 7.817 3.835 40.027", "Si 5.772 5.957 40.063", "Co 3.840 1.931 41.327", "Si 5.770 1.928 42.606", "Si 3.853 3.873 42.590", "Co 1.921 7.696 43.882", "Co 5.768 0.065 38.700", "Si 7.724 0.019 39.990", "Si 5.769 1.852 40.105", "Co 3.839 5.781 41.264", "Si 5.771 5.777 42.571", "Si 3.842 7.689 42.591", "Co 1.922 3.862 43.871", "Co 1.916 3.814 38.641", "Si 3.717 3.833 40.027", "Si 1.920 5.784 39.934", "Co 7.698 1.932 41.326", "Si 1.920 1.922 42.592", "Si 7.689 3.874 42.591", "Co 5.771 7.694 43.885", "Co 1.919 0.021 38.671", "Si 3.814 0.019 39.990", "Si 1.920 1.909 40.015", "Co 7.703 5.782 41.266", "Si 1.922 5.786 42.553", "Si 7.699 7.691 42.591", "Co 5.771 3.860 43.883", "Si 3.844 0.004 45.187", "Si 1.922 1.930 45.188", "Co 7.698 5.773 46.485", "Si 3.844 3.845 45.185", "Si 1.922 5.776 45.189", "Co 7.697 1.925 46.496", "Si 7.697 0.004 45.186", "Si 5.772 1.928 45.195", "Co 3.846 5.773 46.485", "Si 7.699 3.845 45.184", "Si 5.772 5.775 45.197", "Co 3.847 1.925 46.496", "Si 1.922 5.773 47.788", "Si 7.698 7.693 47.797", "Co 5.773 3.846 49.100", "Si 7.698 3.843 50.394", "Si 5.774 5.769 50.395", "Co 3.849 1.918 51.686", "Si 5.774 1.919 52.980", "Si 3.850 3.843 52.980", "Si 1.922 1.922 47.791", "Si 7.697 3.854 47.796", "Co 5.773 7.694 49.099", "Si 7.699 7.695 50.393", "Si 5.774 1.921 50.394", "Co 3.849 5.768 51.686", "Si 5.774 5.768 52.980", "Si 3.850 7.693 52.980", "Si 5.772 5.770 47.789", "Si 3.847 7.693 47.797", "Co 1.923 3.848 49.098", "Si 3.848 3.843 50.395", "Si 1.924 5.771 50.395", "Co 0.000 1.918 51.686", "Si 1.924 1.919 52.980", "Si 0.000 3.843 52.980", "Si 5.772 1.923 47.793", "Si 3.849 3.854 47.796", "Co 1.923 7.695 49.099", "Si 3.847 7.695 50.393", "Si 1.924 1.922 50.394", "Co 0.000 5.768 51.686", "Si 1.924 5.768 52.980", "Si 0.000 7.693 52.980"]}, "run_times": ["r²SCAN relaxation in our DFT code, 19 runs (172 to 344 atoms): 197 to 633 s each on 16 vCPUs (AMD EPYC, Intel Xeon).", "search of the dopant's sites with the learned potential PET-MAD (172 atoms): 371 s on 16 vCPUs (AMD EPYC).", "r²SCAN single point in our DFT code, 20 runs (2 to 344 atoms): 3 to 871 s each on 16 vCPUs (AMD EPYC, Intel Xeon).", "run in our DFT code that needed a larger machine, 3 runs (172 atoms): 423 to 482 s each on 32 vCPUs (AMD EPYC).", "HSE06 single point in our DFT code, 3 runs (172 atoms): 390 to 644 s each on 60 vCPUs (Intel Xeon).", "HSE06 single point in our DFT code, 3 runs (172 atoms): 234 to 359 s each on 32 vCPUs (AMD EPYC).", "r²SCAN band edges of a bulk crystal in our DFT code, 2 runs (2 atoms): 5 s each on 16 vCPUs (AMD EPYC).", "HSE06 band edges of a bulk crystal in our DFT code (2 atoms): 7 s on 16 vCPUs (AMD EPYC)."]}